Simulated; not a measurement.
{"formula": "BaTiO3", "space_group": "P4mm", "property": "point defect", "of": {"defect": "interstitial Cr"}, "method": {"name": "HSE06 supercell at one k-point, with the atoms relaxed from where r²SCAN left them after a search in PBEsol, and corrected for its size", "program": "VASP 6.6.1, with our DFT code for the band gap and the permittivities, and pydefect 0.10.1 for the correction", "known_error": "Twelve levels of V to Ni in five semiconductors, none an oxide or halide, lay 0.2 eV too near the valence band on average and up to 0.75; those tests had no relaxation in the hybrid. This method failed a later check on impurities of many sorts, though it would have passed without the cases in Ge. It missed 11 of 52 measured levels, and we allowed at most a fifth. With each missed one put at a band edge, it was off by 17% of the gap on average, and a guess of mid-gap by 24%. That leaves out 54 more, which it hadn't settled or hadn't been run for. Of the 33 in hosts other than Ge it missed 2, and was off by 9%, against that guess's 24%."}, "notes": ["Charges from +6 to +2 were calculated, in a supercell of 60 atoms whose images lie 9.8 Å apart. There, at one mean-value k-point, away from Γ, VASP relaxed 35 defect structures with PBEsol, and then, with r²SCAN, the best at each charge that the defect held. A relaxation stops, often at its first step in the second functional, once it is predicted to gain under 4 meV more in the first or 8 meV in the second, and that gain is counted. One that runs out of steps may have up to 50 meV left. The size correction (after Kumagai and Oba) uses a static permittivity taken as 21 to over 200 by axis. In our DFT code's perturbation theory with r²SCAN a polar vibration is imaginary, at 129i cm⁻¹, so the crystal has no static permittivity of its own, and that vibration is taken as real and very soft.", "Only its likeliest places were calculated, so a lower one may have been missed.", "The remaining notes are on the crystal's structure and ground state.", "The gap in r²SCAN is typically 20 to 30% too narrow, by our tests."], "caution": "Some of these results are doubtful; see the notes after them.", "values": {"stable_charges": null, "transition_levels": null}, "structure": {"cell": {"a": 3.972, "c": 4.113}, "sites": [["Ba", "1a", 0, 0, 0], ["Ti", "1b", 0.5, 0.5, 0.4819], ["O", "1b", 0.5, 0.5, 0.0391], ["O", "2c", 0.5, 0, 0.5222]], "relaxed_in": "r²SCAN", "starting_structure": "a measured one from the Crystallography Open Database"}, "ground_state": {"method": "r²SCAN", "program": "our DFT code", "energy_above_hull_meV_per_atom": 0, "magnetic_order": "none"}, "notes_on_the_results": {"notes": ["By its imaginary polar vibration the perfect crystal would distort at 0 K, and these numbers are for the undistorted form.", "VASP then relaxed the perfect cell and five of the defect's structures in HSE06, on the same lattice. The perfect cell's atoms moved by up to 0.02 Å, which gained 0.09 eV, and the defect's structures were given the same moves beforehand. The valence-band top is the perfect cell's highest level, moved by r²SCAN's step from its k-point to the true top. The gap of 3.35 eV is HSE06's by our DFT code on r²SCAN's structure, plus the 0.04 eV by which relaxing widened it at the cell's k-point.", "With r²SCAN, VASP also ran the states that are stable or nearly so in a larger supercell, of 130 atoms whose images lie 12.6 Å apart, but not every run there finished and came to rest. So they all keep the first cell's energies.", "Its levels in HSE06 aren't settled, since not every run finished soundly.", "Counting from the valence-band top, the study from r²SCAN's energies, in HSE06's gap of 3.31 eV on r²SCAN's structure, has (+6/+5) at 0.44 eV; (+5/+4) at 0.79 eV; (+4/+3) at 0.85 eV; (+3/+2) at 1.57 eV; (+2/+1) not settled; (+1/0) not settled. Not all of that study's levels are settled.", "These further numbers aren't settled. By HSE06's own states, at +5, +4, +3 and +2, (+5/+3) lies 0.46 eV above the valence-band top, and (+3/+2) lies 1.50 eV above the valence-band top.", "Another form of this crystal is 2 meV per atom lower, so this one may be unstable to a distortion that this supercell can't hold.", "This defect has no settled list of stable charges in HSE06 or DD-RSH-CAM, so the functionals aren't compared on those, or on whether it has donor or acceptor levels. Of the levels that can be compared, (+5/+4) differs most: r²SCAN and DD-RSH-CAM put it 24% and 5% of the way up their gaps, and differ by 19% of the gap. Levels that aren't settled in r²SCAN, HSE06 or DD-RSH-CAM are left out of this comparison, and the functionals may differ more on those. These results aren't independent: each hybrid starts from r²SCAN's structures and spins and tries no other charge, and r²SCAN takes HSE06's band edges."]}, "run_times": {"this_property": ["Our DFT code, r²SCAN single point (5 atoms, 128 k-points): 5 s on 4 vCPUs (AMD EPYC).", "Our DFT code, HSE06 single point (5 atoms, 128 k-points): 11 s on 16 vCPUs (AMD EPYC).", "Our DFT code, r²SCAN single point with band energies (5 atoms, 250 k-points, bands at 4 k-points): 5 s on 4 vCPUs (AMD EPYC).", "Our DFT code, r²SCAN DFPT Γ-point phonons, permittivity and Born charges with their ground state (5 atoms, 250 k-points, further k-points of its own for the field's response): 31 s on 4 vCPUs (Intel Xeon).", "pydefect, finite-size charge corrections, 48 runs: 2 to 7 s each on 4 vCPUs, summing to 2.1 min.", "Its runs, timed or not, include those on the perfect crystal, and the semilocal search for the defect's structures."]}}